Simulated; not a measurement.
{"formula": "Hf2AuB2", "space_group": "Cmmm", "property": "Mössbauer parameters", "of": {"nucleus": "197Au"}, "method": {"name": "r²SCAN", "program": "dft", "known_error": "Those of linear gold(I) were 11 to 38% too small, and those of square-planar gold(III) up to 1.9 mm/s off, most of all where the measured one is near zero."}, "notes": ["Spin–orbit coupling is left out, which can move the gradients at and beside Hf and Au. In our tests it moved some heavy elements' by next to nothing, and Bi's in Bi₂Se₃ by over half.", "The line was fitted to shifts from −1.47 to +2.45 mm/s, so one outside that range may be further off."], "structure": {"cell": {"a": 3.134, "b": 12.844, "c": 3.412}, "sites": [["Hf", "4i", 0, 0.1442, 0], ["Au", "2c", 0.5, 0, 0.5], ["B", "4j", 0, 0.2797, 0.5]], "relaxed_in": "r²SCAN", "starting_structure": "a calculated one from the Open Quantum Materials Database"}, "values": {"sites": {"Au": {"isomer_shift_mm_per_s": null, "quadrupole_splitting_mm_per_s": -0.59, "Vzz_1e21_V_per_m2": -5.57, "asymmetry": 0.02, "Vzz_axis": "along c"}}}, "ground_state": {"method": "r²SCAN", "program": "dft", "energy_above_hull_meV_per_atom": 79, "magnetic_order": "none"}, "notes_on_the_results": {"notes": ["The parameters are for atoms at rest. Velocities are for the γ ray of 77.3 keV. The splitting has the sign of eQVzz, for the ground level's tabulated quadrupole moment Q of +547 mb (Stone, IAEA, INDC(NDS)-0833, 2021).", "At Au the isomer shift comes out as +4.27 mm/s.", "By Löwdin's projections in the DFT code, Au's d orbitals hold 9.51 electrons, and dxy + dx²−y² − (dxz + dyz)/2 − dz² is −0.02, with z along the axis of Vzz. These counts move charge from anions to cations, so they compare only between sites with like neighbours, and to about 0.03 electron. A positive imbalance makes Vzz more positive, but uneven p orbitals, which aren't counted, often outweigh it.", "The isomer shift is against a source in Pt, from the density at the nucleus by a straight line that is fitted to the measured shifts of 12 sites. It misses those by nearly a fifth of their range, so the shift isn't given as a value."]}, "run_times": {"this_property": ["r²SCAN single point with electric field gradients (5 atoms, 5,760 k-points): 51 s on 4 vCPUs (Intel Xeon).", "r²SCAN single point with electric field gradients on a coarser k-mesh as a check (5 atoms, 2,880 k-points): 25 s on 4 vCPUs (Intel Xeon).", "r²SCAN single point (5 atoms, 1,280 k-points): 23 s on 4 vCPUs (AMD EPYC).", "Together these used 6.6 vCPU-minutes."]}}